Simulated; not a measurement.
{"formula": "Na2O", "space_group": "Fm-3m", "property": "relaxed structure and ground state", "method": {"name": "optB88-vdW", "program": "VASP 6.6.1", "in_general": "The crystal is relaxed with density functional theory in VASP, a plane-wave PAW code, using optB88-vdW, a nonlocal van der Waals functional, with spin. DFT starts from a learned potential's guess (PET-MAD or PET-OMat) where that lies near the starting structure, and from the starting structure too where the guess goes far. A few collinear magnetic orders are tried wherever a moment survives, and the relaxation keeps the starting symmetry unless such an order lowers it. All this is at 0 K, for perfectly ordered crystals, without zero-point energy, spin–orbit coupling or a Hubbard U. VASP gives the energies, forces and stresses, and our own optimiser moves the atoms and the cell, with the stress corrected for the finite cutoff."}, "values": {"volume_Å3_per_atom": 14.11, "density_g_per_cm3": 2.43, "formation_energy_eV_per_atom": -1.427, "band_gap_eV": 2.08, "least_direct_gap_eV": 2.08, "magnetic_order": "none"}, "structure": {"cell": {"a": 5.532}, "sites": [["Na", "8c", 0.25, 0.25, 0.25], ["O", "4a", 0, 0, 0]], "relaxed_in": "optB88-vdW", "starting_structure": "a measured one from the Crystallography Open Database", "before_relaxation": {"space_group": "Fm-3m", "cell": {"a": 5.55}, "sites": [["Na", "8c", 0.25, 0.25, 0.25], ["O", "4a", 0, 0, 0]]}}, "measured": ["Measured at an unlisted temperature: a = 5.550 Å (Zintl et al., Zeitschrift für Elektrochemie und angewandte physikalische Chemie 40, 588, 1934; COD 1010876). Cells that old were often given in kX units, and so may be 0.2% too short. The relaxed volume is 1.0% smaller."], "notes_on_the_results": {"notes": ["Relaxed Na₂O: space group Fm-3m, 3 atoms in the primitive cell, 14.11 Å³ per atom, 2.43 g/cm³", "Neighbours: Na has 4 O at 2.40 Å [NaO₄ tetrahedron]. O has 8 Na at 2.40 Å [ONa₈ cube]. The shortest Na–Na distance is 2.77 Å.", "Formation energy: −1.427 eV per atom, from bcc Na (space group Im-3m) and O₂ molecules.", "Magnetism: no moments survive from a start with parallel spins.", "Band gap (optB88-vdW): 2.08 eV, direct, at Γ. The valence bands are as high at a point near k = (0.25, 0.25, 0), to within 0.01 eV. Here k is in the reciprocal axes of the conventional cell."]}, "run_times": {"this_calculation": ["VASP, optB88-vdW single point, 2 runs (3 atoms): 10 s (5×5×5 k-mesh, spin-polarised, light settings) and 13 s (8×8×8 k-mesh) on 16 vCPUs.", "The learned potential PET-OMat, finite-difference Hessian to precondition DFT's relaxation (3 atoms): 11 s on 4 vCPUs (AMD EPYC).", "VASP, optB88-vdW relaxation (3 atoms, 5×5×5 k-mesh, 3 steps): 15 s on 16 vCPUs (AMD EPYC).", "VASP, optB88-vdW single point with band energies (3 atoms, 6×6×6 k-mesh, bands at 78 k-points): 23 s on 16 vCPUs (AMD EPYC).", "Together these used 17 vCPU-minutes."]}}